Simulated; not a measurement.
{"formula": "PuTiCl6", "space_group": "C2/m", "property": "band gap", "method": {"name": "HSE06, without phonons or spin–orbit coupling", "program": "dft", "known_error": "We have no test on such magnets, and in our tests on four magnetic dioxides of actinides HSE06 missed the measured gap by 0.3 eV on average."}, "notes": ["The least direct gap is taken within one spin.", "HSE06 can hold up moments and open a false gap in a compound that is really a metal, as many with one d electron or a mixed valence are.", "Spin–orbit coupling, which is left out, splits a partly filled f shell, and may change this gap markedly.", "Coordinates of k are in the reciprocal axes of the conventional cell.", "The remaining notes are on the crystal's structure and ground state.", "A partly filled 5f shell has several states in r²SCAN, and a calculation can end in one that is up to 0.1 eV per atom above the lowest, with another gap and another ranking of the magnetic orders.", "r²SCAN puts the filled 5f levels of plutonium too high and the empty ones too low, so the real gap may be much wider than r²SCAN's, as it was by 1.5 to 2 eV in our tests of three dioxides.", "r²SCAN+U+rVV10 can choose the wrong magnetic order, or give one to a crystal that really has none."], "caution": "The crystal's structure or ground state is in some doubt; see the notes after the results.", "structure": {"cell": {"a": 6.465, "b": 10.733, "c": 6.353, "beta": 106.43}, "sites": [["Pu", "2a", 0, 0, 0], ["Ti", "2d", 0, 0.5, 0.5], ["Cl", "4i", 0.2527, 0, 0.7206], ["Cl", "8j", 0.215, 0.3396, 0.7388]], "relaxed_in": "r²SCAN+U+rVV10 (U = 1.4 eV on Ti)", "starting_structure": "a calculated one from the Alexandria database"}, "values": {"band_gap_eV": 2.48, "gap_type": "indirect", "valence_top_at": "zone-boundary point k = (0, 0, 0.5)", "conduction_bottom_at": "zone-boundary point k = (0.5, 0.5, −0.5)", "least_direct_gap_eV": 2.63, "least_direct_gap_at": "zone-boundary point k = (0, 1, 0.5)", "band_gap_with_spin_orbit_eV": null, "sizes_of_the_largest_moments_within_atomic_spheres_μB": {"Pu": 4.73, "Ti": 0.82}}, "ground_state": {"method": "r²SCAN+U+rVV10", "program": "dft", "energy_above_hull_meV_per_atom": 71, "band_gap_eV": 0.79, "band_gap_with_spin_orbit_eV": 0.59, "magnetic_order": "ferromagnetic", "kind_of_order_is_decided_in_this_method": false}, "notes_on_the_results": {"notes": ["Both edges belong to the majority spin.", "HSE06 with spin–orbit coupling isn't set up here for magnets. The change that the coupling makes in r²SCAN+U+rVV10 would leave a gap of 2.28 eV, but what it does to this partly filled shell there needn't hold in HSE06.", "The remaining notes are on the crystal's structure and ground state.", "The ground state's moments on plutonium are the spins alone, without the orbital moments that spin–orbit coupling brings. The real moments on plutonium, and their order, may be quite different, or they may vanish.", "The magnetic order is undecided, since the lowest states are too close to rank with confidence."]}, "run_times": {"this_property": ["HSE06 single point with band energies, 2 runs (8 atoms, 36 k-points, bands at 4 k-points, spin-polarised): 81 s to 3.1 min each on 16 vCPUs.", "PBEsol+U single point, 2 runs (8 atoms, 18 k-points, spin-polarised): 8 to 19 s each on 4 vCPUs (Intel Xeon).", "PBEsol+U search for the lowest filling of the orbitals (8 atoms, 18 k-points, spin-polarised, light settings): 54 s on 4 vCPUs (Intel Xeon).", "Together these used 76 vCPU-minutes."]}}